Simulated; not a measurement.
{"formula": "BeZnGe2As4", "space_group": "I-4", "property": "doping limits", "method": {"name": "r²SCAN supercells of the charged native defects, at one k-point, corrected for their size, and set against HSE06's band edges", "program": "VASP 6.6.1, with our DFT code for the band edges and the permittivity, and pydefect 0.10.1 for the correction", "known_error": "Where two crystals' limits differed by 0.75 eV or more, the one with the lower value had reached the higher measured carrier density in 26 of 26 p-type pairs, mostly against three oxides, and 36 of 47 n-type ones, and in wide gaps the limits can be too hopeful by 0.7 eV or more."}, "notes": ["The limits are from vacancies of Be, Zn, Ge and As; interstitial Be, Zn, Ge and As; the antisites As on Be, As on Zn, As on Ge, Be on As, Zn on As, Ge on Be, Ge on Zn, Be on Ge, Zn on Ge and Ge on As. Net charges are in brackets, with any spin. With its electrons paired, each is taken at its usual charges, or, if it has none, at growing charges of both signs, up to one that is too great for it, and beyond 4 only as far as its ions' full charges lead. Unpaired electrons are tried where one of those states has a level for them. A listed state needn't be the defect's stable one anywhere in the gap, and at a high charge may include carriers that the host traps beside it. The supercell has 48 atoms, and its images lie 10.3 Å apart. There, at one mean-value k-point, away from Γ, VASP relaxed 87 defect structures with PBEsol, and then, with r²SCAN, each defect's best at each charge that it held. A relaxation stops, often at its first step in the second functional, once it is predicted to gain under 4 meV more in the first or 8 meV in the second, and that gain is counted. One that runs out of steps may have up to 50 meV left. The size correction (after Kumagai and Oba) uses a static permittivity of 13.4 to 13.7 by axis.", "A limit is the Fermi level at which the first of these native defects costs nothing, and says nothing of whether a dopant dissolves or is shallow."], "values": {"host_band_gap_eV": 1.3, "p_type_limit_above_valence_band_eV": -0.32, "n_type_limit_below_conduction_band_eV": 0.25, "growth_for_these_limits": "the best for each doping"}, "structure": {"cell": {"a": 5.53, "c": 11.049}, "sites": [["Be", "2a", 0, 0, 0], ["Zn", "2c", 0, 0.5, 0.25], ["Ge", "2b", 0, 0, 0.5], ["Ge", "2d", 0, 0.5, 0.75], ["As", "8g", 0.2363, 0.2369, 0.12]], "relaxed_in": "r²SCAN", "starting_structure": "a calculated one from the Open Quantum Materials Database"}, "ground_state": {"method": "r²SCAN", "program": "our DFT code", "energy_above_hull_meV_per_atom": 9, "magnetic_order": "none"}, "notes_on_the_results": {"notes": ["Aligned by the mean electrostatic potential, HSE06's valence-band top lies 0.19 eV below r²SCAN's, and its conduction-band bottom 0.20 eV above r²SCAN's, whose gap is 0.91 eV with the supercell's settings. The chemical potentials are bounded by the crystal's competing phases, calculated in our DFT code with r²SCAN at 0 K. Any lower form of its own formula is ignored. These energies put the crystal 9 meV per atom above its competing phases of other formulas, which is within the functional's error, so it is taken as level with them, which narrows the chemical potentials' range or fixes them.", "p-type limit: −0.32 eV, counted from the valence-band top into the gap, and so inside the band. Only with the Fermi level there would Ge on Zn (2+) cost nothing. This is with chemical potentials, counted from the elements at 0 K, of −0.28 eV for Be, −0.22 eV for Zn, −0.24 eV for Ge and −0.23 eV for As, in equilibrium with solid BeGeAs₂ from the Materials Project, solid ZnGeAs₂ from the Materials Project, solid Zn₃As₂ from the Materials Project and solid ZnAs₂ from the Materials Project.", "In that growth, with the Fermi level at the valence-band top, the formation energies, in the order in which the donors would pin it, are 0.64 eV for Ge on Zn (2+), 0.69 eV for Ge on Be (2+), 0.41 eV for As on Ge (+), 2.05 eV for As on Zn (3+), 2.09 eV for As on Be (3+), 1.53 eV for interstitial Be (2+), 1.63 eV for interstitial Zn (2+), 1.86 eV for As on Zn (2+, spin 1/2), 1.94 eV for As on Be (2+, spin 1/2), 3.98 eV for interstitial As (3+), 1.56 eV for Ge on Zn (+, spin 1/2), 1.63 eV for Zn on As (+), 3.34 eV for interstitial Ge (2+), 1.75 eV for Ge on Be (+, spin 1/2), 3.52 eV for interstitial As (2+, spin 1/2), 1.91 eV for the As vacancy (+), 2.11 eV for As on Zn (+), 2.18 eV for As on Be (+), 2.44 eV for Be on As (+), 2.47 eV for interstitial Be (+, spin 1/2), 2.52 eV for interstitial Zn (+, spin 1/2), 2.92 eV for interstitial As (+) and 4.24 eV for interstitial Ge (+, spin 1/2). Where a defect costs more at a greater charge, by these energies it never takes that charge with the Fermi level in the gap. Ge on Zn (2+) has 4 As at 2.45 Å, where Zn had 4 As at 2.43 Å.", "n-type limit: 0.25 eV, counted from the conduction-band bottom into the gap. With the Fermi level there, Be on Ge (2−) and Zn on Ge (2−) cost nothing. By HSE06's edges that is too near the edge to tell whether n-type doping is hindered. This is with chemical potentials, counted from the elements at 0 K, of −0.78 eV for Be, −0.72 eV for Zn, −0.05 eV for Ge and −0.07 eV for As, in equilibrium with solid BeGeAs₂ from the Materials Project, solid ZnGeAs₂ from the Materials Project, solid GeAs₂ from the Materials Project and solid GeAs from the Materials Project.", "In that growth, with the Fermi level at the conduction-band bottom, the formation energies, in the order in which the acceptors would pin it, are −0.50 eV for Be on Ge (2−), −0.49 eV for Zn on Ge (2−), −0.31 eV for the Be vacancy (2−), 0.02 eV for the Zn vacancy (2−), 0.27 eV for Ge on As (−), 1.50 eV for the Ge vacancy (4−), 1.41 eV for the Ge vacancy (3−, spin 1/2), 2.69 eV for the As vacancy (3−), 1.94 eV for the As vacancy (2−, spin 1/2), 3.10 eV for Zn on As (3−), 3.29 eV for Be on As (3−), 3.58 eV for interstitial As (3−), 2.42 eV for Zn on As (2−, spin 1/2), 2.58 eV for Be on As (2−, spin 1/2), 1.45 eV for the As vacancy (−), 3.24 eV for interstitial As (2−, spin 1/2), 2.05 eV for Zn on As (−), 2.70 eV for Be on As (−) and 2.95 eV for interstitial As (−). Where a defect costs more at a greater charge, by these energies it never takes that charge with the Fermi level in the gap. Be on Ge (2−) has 4 As at 2.28 Å, where Ge had 4 As at 2.45 Å.", "The As vacancy (3+), the As vacancy (2+), interstitial Ge (4+), interstitial Ge (3+), Be on As (3+), Be on As (2+), Zn on As (3+), Zn on As (2+) and Zn on Ge (−) are left out, since each doesn't hold that charge here, and takes electrons from the valence band or from distant atoms. Whether a defect holds a charge was tested only in PBEsol or r²SCAN, so a state that is left out might be held with the Fermi level between r²SCAN's band edge and HSE06's. The p-type limit lies beyond r²SCAN's own band edge, so such a state could pin the Fermi level sooner. A hole or an electron in a wide orbital that is made of a band's own states is taken to move with that band's edge from r²SCAN to HSE06. The formation energies above include that change, which is 0.20 eV for interstitial Be (+, spin 1/2), 0.20 eV for interstitial Zn (+, spin 1/2), 0.20 eV for interstitial Ge (+, spin 1/2), 0.20 eV for Ge on Be (+, spin 1/2), 0.40 eV for the As vacancy (3−), 0.20 eV for the As vacancy (2−, spin 1/2), 0.40 eV for Be on As (3−), 0.40 eV for Zn on As (3−) and 0.20 eV for Zn on As (2−, spin 1/2).", "The remaining notes are on the crystal's structure and ground state.", "At its size, the gap in r²SCAN is typically 20 to 40% too narrow, by our tests, and can be under half the real one."]}, "run_times": {"this_property": ["Our DFT code, r²SCAN single point (8 atoms, 4×4×4 k-mesh): 8 s on 4 vCPUs (AMD EPYC).", "Our DFT code, HSE06 single point with band energies (8 atoms, 5×5×5 k-mesh, bands at 3 k-points): 98 s on 16 vCPUs (AMD EPYC).", "Our DFT code, r²SCAN single point with band energies (8 atoms, 128 k-points, bands at 4 k-points): 11 s on 4 vCPUs (AMD EPYC).", "Our DFT code, r²SCAN DFPT Γ-point phonons, permittivity and Born charges with their ground state (8 atoms, 128 k-points, 432-point k-mesh for the density and further k-points of its own for the field's response): 2.1 min on 16 vCPUs (AMD EPYC).", "pydefect, finite-size charge corrections, 131 runs: 2 to 4 s each on 4 vCPUs, summing to 5.6 min.", "Its runs, timed or not, include those on the perfect crystal, and any on an element, but not those behind its hull of competing phases."]}}